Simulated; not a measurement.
{"formula": "Pd4InGe", "space_group": "Pnma", "property": "relaxed structure and formation energy", "method": {"name": "r²SCAN", "program": "dft", "known_error": "On alloys and other crystals with few anions or none in our tests, it missed measured formation enthalpies by 0.05 eV per atom and volumes by 1.5% on average. Its competing phases and elements may have used any of our builds. Put on one zero, their energies agreed within 0.13 meV per atom in nine of ten, but about one magnetic run in fifty ended in another state."}, "notes": ["A learned potential took the relaxation's first steps, and DFT finished it. No distortion of lower symmetry was looked for, except any that an order of spins or orbitals brings, so the crystal may be unstable against one.", "The hull is built from a list of measured and predicted phases of these elements, in the same method. Most of those were relaxed by a learned potential and then loosely by DFT, which in a few left the potential's cell as it was.", "In our tests the cohesive energies of 22 transition metals missed by 0.4 eV per atom on average, and a compound carries its elements' errors in proportion.", "The states at the Fermi level are averaged over about 0.1 eV.", "A label such as Pd1 counts that element's sites, in the structure's order.", "The formation energy is relative to fcc Pd (ferromagnetic in r²SCAN, unlike the real metal; the moments lower that metal by about 10 meV per Pd atom), tetragonal In and diamond Ge.", "Our list of phases has no other structure of this formula, so none was compared."], "values": {"formation_energy_eV_per_atom": -0.514, "energy_above_hull_meV_per_atom": 30, "cohesive_energy_eV_per_atom": 4.29, "band_gap_eV": 0.0, "states_at_fermi_level_per_eV_per_atom": 0.35, "unenhanced_sommerfeld_coefficient_mJ_per_K2_per_mol_of_atoms": 0.84, "density_g_per_cm3": 10.56, "volume_Å3_per_atom": 16.06, "magnetic_order": "none", "dimensions_of_bonding": 3, "is_polar": false, "nearest_neighbours_Å": {"Pd–Ge": 2.47, "Pd–In": 2.65}, "neighbours": {"Pd1": "3 Ge (2 at 2.51 and 1 at 2.57 Å), 1 In at 2.65 Å and 7 Pd at 2.77 to 3.04 Å", "Pd2": "4 In (2 at 2.74 and 2 at 2.77 Å), 6 Pd (2 at 2.86, 2 at 2.92 and 2 at 3.12 Å) and 1 Ge at 2.87 Å", "Pd3": "3 Ge (2 at 2.57 and 1 at 2.63 Å), 2 In at 2.91 Å and 6 Pd (2 at 2.97, 2 at 2.99 and 2 at 3.04 Å)", "Pd4": "2 Ge at 2.47 Å, 2 In at 2.65 and 2.73 Å and 7 Pd (2 at 2.92, 3 at 2.99 and 2 at 3.12 Å)", "In": "9 Pd at 2.65 to 2.91 Å", "Ge": "9 Pd at 2.47 to 2.87 Å"}, "shortest_distances_of_other_pairs_Å": {"In–In": 3.38, "Ge–Ge": 3.38, "In–Ge": 3.97}, "lowest_mixture_of_other_formulas": [{"formula": "Pd2Ge", "space_group": "P-62m", "share_of_atoms": 0.5, "formation_energy_eV_per_atom": -0.522, "structure_is_from": "the Materials Project"}, {"formula": "Pd2In", "space_group": "Pnma", "share_of_atoms": 0.5, "formation_energy_eV_per_atom": -0.566, "structure_is_from": "the Materials Project"}], "energy_above_that_mixture_meV_per_atom": 30}, "structure": {"cell": {"a": 6.984, "b": 3.379, "c": 16.333}, "sites": [["Pd", "4c", 0.0139, 0.25, 0.067], ["Pd", "4c", 0.0462, 0.25, 0.7938], ["Pd", "4c", 0.126, 0.25, 0.5519], ["Pd", "4c", 0.136, 0.25, 0.3468], ["In", "4c", 0.2652, 0.25, 0.189], ["Ge", "4c", 0.2501, 0.25, 0.946]], "relaxed_in": "r²SCAN", "before_relaxation": {"source": "a calculated one from the Alexandria database", "space_group": "Pnma", "cell": {"a": 7.133, "b": 3.301, "c": 16.735}, "sites": [["Pd", "4c", 0.0205, 0.25, 0.0676], ["Pd", "4c", 0.0386, 0.25, 0.7935], ["Pd", "4c", 0.1198, 0.25, 0.5535], ["Pd", "4c", 0.143, 0.25, 0.3447], ["In", "4c", 0.2727, 0.25, 0.1881], ["Ge", "4c", 0.2489, 0.25, 0.9474]]}}, "notes_on_the_results": {"notes": ["The relaxed crystal is itself among the listed phases, one from Alexandria.", "No lower state came from starting with parallel spins."]}, "run_times": {"relaxation_and_ground_state": ["The learned potential PET-MAD, first guess at the structure, which DFT may not use (24 atoms): 14 s on 4 vCPUs (Intel Xeon).", "r²SCAN single point, 2 runs (24 atoms): 3 s (24 k-points, spin-polarised) and 3 s (252 k-points) on one H100 GPU.", "r²SCAN single point, 3 runs (24 atoms, 100 k-points, light settings): from 20 s to 2.3 min (spin-polarised) on 4 vCPUs, summing to 3.4 min.", "r²SCAN relaxation, 2 runs (24 atoms): 53 s (252 k-points, 7 steps) and 62 s (120 k-points, 9 steps) on 16 vCPUs.", "r²SCAN relaxation (24 atoms, 108 k-points, 8 steps): 3.9 min on 4 vCPUs (Intel Xeon Platinum 8259CL).", "r²SCAN single point with band energies (24 atoms, 120 k-points, bands at 142 k-points): 52 s on 16 vCPUs (AMD EPYC).", "Together these used 75 vCPU-minutes and 7 s of an H100."]}}